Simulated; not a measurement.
{"formula": "ZrFe5", "space_group": "P6/mmm", "property": "magnetic ground state among collinear orders", "method": {"name": "r²SCAN", "program": "dft", "known_error": "On metals of V to Ni other than oxides and halides in our tests, it told rightly whether a magnet has a net moment or is an antiferromagnet in 82 of 96, made strong magnets' net moments 14% too large on average, and gave moments to 13 of 22 that have no magnetic order. Its competing phases and elements may have used any of our builds. Put on one zero, their energies agreed within 0.13 meV per atom in nine of ten, but about one magnetic run in fifty ended in another state."}, "notes": ["The moments are spins alone, and a site's is that within a sphere whose radius is about 0.4 of its atom's shortest bond.", "A label such as Fe1 counts that element's sites, in the structure's order.", "Moments that are too large can reverse the polarisation's sign, as they do in iron.", "r²SCAN puts the magnetic metals Cr, Fe and Co too low in energy beside many of their compounds, so one that has been made can seem unstable, most of all where that element is among its competing phases.", "In our tests r²SCAN made most magnetic metals' net moments too large, a few by over half. A weak moment can be several times too large, and even a large one may not be real."], "caution": "Some of these results are doubtful; see the notes after them.", "values": {"magnetic_order": "ferrimagnetic", "kind_of_order_is_decided_in_this_method": true, "net_moment_μB_per_formula_unit": 11.34, "magnetisation_T": 1.59, "site_moments_μB": {"Zr": -0.62, "Fe1": 2.59, "Fe2": 2.65}, "spin_polarisation_at_fermi_level_percent": -30, "list_of_orders": [{"order": "parallel spins on Fe1 and Fe2 with Zr opposed", "energy_meV_per_magnetic_atom": 0}, {"order": "spins opposed in 1/6 of the Fe1–Fe2 pairs at 2.44 Å and 1/3 of the Fe1–Fe1 pairs at 2.84 Å", "energy_meV_per_magnetic_atom": 140}, {"order": "spins opposed in half of the Fe1–Fe2 pairs at 2.44 Å and none of the Fe1–Fe1 pairs at 2.84 Å", "energy_meV_per_magnetic_atom": 213}, {"order": "spins opposed in all of the Fe1–Fe2 pairs at 2.44 Å and none of the Fe1–Fe1 pairs at 2.84 Å", "energy_meV_per_magnetic_atom": 441}]}, "structure": {"cell": {"a": 4.912, "c": 3.983}, "sites": [["Zr", "1a", 0, 0, 0], ["Fe", "2c", "1/3", "2/3", 0], ["Fe", "3g", 0.5, 0, 0.5]], "relaxed_in": "r²SCAN", "starting_structure": "a calculated one from the Alexandria database"}, "ground_state": {"method": "r²SCAN", "program": "dft", "energy_above_hull_meV_per_atom": 88}, "notes_on_the_results": {"notes": ["By their coarse meshes of k-points, the list's energies can be several meV off.", "The polarisation is averaged over about 0.1 eV, and is negative since it favours the minority spin.", "The crystal lies 88 meV per atom above another structure of this formula, one built by analogy with a form of ZrNi₅, in space group F-43m.", "This is the lowest state found from 12 collinear starts. The list's distances and energies, per Fe, are from rougher runs with fewer k-points, on the structure relaxed from parallel spins. With the two compared states relaxed and with the full k-points, the best other state whose large spins aren't parallel lies 135 meV per Fe higher. The list leaves out further states, from +248 up."]}}